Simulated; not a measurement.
{"formula": "LaMg2CuAu4", "space_group": "R-3m", "property": "orbital make-up of the electronic states", "method": {"name": "r²SCAN, with Löwdin's projections of the states", "program": "our DFT code", "known_error": "In our tests on 61 crystals, our DFT code and VASP agreed within 0.05 eV on a centre and 1 point on a share nine times in ten, but another choice of orbitals often changes a share by 10 to 60% of itself, and typically moves a centre by 0.1 eV, or by 0.3 for an early metal's d and 0.7 for a metal's p."}, "notes": ["Our DFT code projects the states on free atoms' orbitals, made orthogonal by Löwdin's method, and our own script averages over energy, so counts and shares are approximate.", "A shell's centre is the mean energy of the middle 80% of its filled states, over all its element's atoms, and its marks are the means around their 10% and 90% points. Its count includes its share of the bonds, so a formally empty shell has one too.", "Energies are from the Fermi level, and states are counted down to −12 eV, or −17 for La 5d. A shell may have gaps between its marks, so its centre is a mean and needn't be a level. Weight in a distant band can pull a mark far out, and the centre too.", "Densities of states are of both spins, and are converged to about 5%, except beside narrow peaks and in dips. Those at the Fermi level are averaged over about 0.1 eV, so beside a steep edge they take in its tail.", "The d shell of La is wide enough to take in part of the neighbours' states, so its weight in the filled states and at the Fermi level can be too high.", "The f shell of La is empty in the free atom, so its count is mixed in from other states, and its weight in the filled states and at the Fermi level depends much on the projection.", "These states are calculated without spin–orbit coupling, which would split Au 5d."], "caution": "Some of these results are doubtful; see the notes after them.", "values": {"filled_shells": {"La 5d": {"electrons_per_atom": 2.2, "centre_eV": -2.38, "lower_mark_eV": -5.8, "upper_mark_eV": -0.2}, "La 4f": {"electrons_per_atom": 0.2, "centre_eV": -2.17, "lower_mark_eV": -5.3, "upper_mark_eV": -0.2}, "Cu 3d": {"electrons_per_atom": 9.8, "centre_eV": -2.56, "lower_mark_eV": -4.4, "upper_mark_eV": -1.9}, "Au 5d": {"electrons_per_atom": 9.7, "centre_eV": -4.98, "lower_mark_eV": -6.0, "upper_mark_eV": -3.6}}, "states_at_the_fermi_level_per_eV_per_atom": 0.42, "mean_states_per_eV_per_atom_in_ranges_from_the_fermi_level": {"−1.5 to 0 eV": 0.37, "−0.3 to 0 eV": 0.42, "0 to 0.3 eV": 0.42, "0 to 1.5 eV": 0.45}, "shares_at_the_fermi_level_percent": {"La 5d": 28, "Au 5d": 7, "La 4f": 3, "Cu 3d": 2, "the rest": 60}, "states_at_the_fermi_level_per_eV_per_atom_of_its_element": {"La 5d": 0.94, "La 4f": 0.088, "Cu 3d": 0.076, "Au 5d": 0.06}}, "structure": {"cell": {"a": 4.516, "c": 26.897}, "sites": [["La", "3a", 0, 0, 0], ["Mg", "6c", 0, 0, 0.2328], ["Cu", "3b", 0, 0, 0.5], ["Au", "6c", 0, 0, 0.1304], ["Au", "6c", 0, 0, 0.4014]], "relaxed_in": "r²SCAN", "starting_structure": "a calculated one from the Alexandria database"}, "ground_state": {"method": "r²SCAN", "program": "our DFT code", "energy_above_hull_meV_per_atom": 97, "magnetic_order": "none"}, "notes_on_the_results": {"notes": ["Within 1.5 eV of the Fermi level the density of states, per eV and atom and averaged over about 0.1 eV, is highest (0.56) at −1.45 eV. Within 1.5 eV of the Fermi level it is lowest (0.26) at −0.55 eV.", "The rest of the states lies in shells that aren't named, such as most elements' outer s, or in no orbital, as between the atoms. At the Fermi level it is so large that the named shells are a poor description. Most metals' empty p shells aren't projected on, so their neighbours' counts and shares take in part of that weight."]}, "run_times": {"this_property": ["Our DFT code, r²SCAN single point with density of states (8 atoms, 9×9×9 k-mesh, 17×17×17 k-mesh for the density of states): 36 s on 16 vCPUs (AMD EPYC)."]}}